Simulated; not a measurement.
{"series": "A film of a wurtzite-type crystal (0001), 8 cation planes thick, at the polar bulk's lattice, between Si-ended NiSi₂(111) electrodes", "what_changes": "the film", "about": "These values are gathered from the members' own records, and the series may have further members that aren't given here. A pair of members is compared in the methods that have both. The methods disagree on it if two put it in opposite orders, each by more than any stated margin, and it's otherwise too close to tell if one is within that margin. Signs are counted likewise. A percentage is null where the mean size is within the margin. Agreement between methods doesn't show that they're right.", "quantities": [{"quantity": "the electron barrier at the top electrode, with the polarisation pointing towards it, with HSE06's band edges, in eV", "methods_and_checks": ["Each is a shorted, periodic stack at 0 K, relaxed in r²SCAN+rVV10 in VASP from one domain, with interfaces that the learned potential PET-MAD proposed. The other methods are single points on that structure. The electrodes are strained onto the film, by amounts and in cells that can differ between members. An alloy is one ordered arrangement. A stack with an electrode of pure Fe, Co or Ni has collinear spin, and any other has no spin, even if it's magnetic. A barrier is the distance from the Fermi level to the film's band edge, extrapolated to its outermost cations along the straight line of the electrostatic potential at its middle's atoms, whose slope is the field. In a polar (001) fluorite that line is fitted with a tail from each face, which falls to 31% a plane, so its field is the one that the middle would have without the faces' distortions. The values with HSE06's edges are r²SCAN+rVV10's, moved by HSE06's shift of the edge in the film's bulk, so for one bulk their changes are r²SCAN+rVV10's own. These ideal interfaces miss our marks against measured ones, which are rough, oxidised and full of defects. Our 52 barriers with HSE06's edges are a mean of 0.6 eV (28%) off, counting three that we couldn't calculate as wholly wrong, and their changes between electrodes 0.47 eV (94%), with 71% of signs right. In GaN the Fermi level always came out too near the valence band, by up to 1.2 eV. In our own tests, HSE06 in the whole stack differed from its edges alone by a mean of 0.15 eV, and by up to 0.7 (25%). An electrode twice as thick moved two stacks' barriers by up to 0.07 eV (3%), and Quantum ESPRESSO matched VASP's PBEsol barriers to a mean of 0.01 eV (under 1%). Faces of nearly the same energy can have very different barriers, and the search can miss a lower one. Between HfO₂, Hf₀.₅Zr₀.₅O₂ and ZrO₂ on one electrode, beyond the usual shift between those films, 30% of the barriers differed by over 0.25 eV (14% of their mean), and the worst by 2.5 eV, which can reverse the change on switching. So such a difference may come from the face that was found, and not from the film or electrode."], "members": [{"member": "AlN", "note": "Its cell has 33 Å², with an electrode strained by up to 6%. It has doubts on a distorted electrode.", "HSE06's edges on r²SCAN+rVV10's line-up": 2.96}, {"member": "Al₀.₆₇Sc₀.₃₃N", "note": "Its cell has 83 Å², with an electrode strained by up to 3%.", "HSE06's edges on r²SCAN+rVV10's line-up": 1.69}, {"member": "Al₀.₇₅Sc₀.₂₅N", "note": "Its cell has 36 Å², with an electrode strained by up to 2%. It has doubts on the k-mesh.", "HSE06's edges on r²SCAN+rVV10's line-up": 2.44}, {"member": "Al₀.₇₅Y₀.₂₅N", "note": "Its cell has 37 Å², with an electrode strained by up to 2%.", "HSE06's edges on r²SCAN+rVV10's line-up": 1.29}, {"member": "Al₀.₈₆B₀.₁₄N", "note": "Its cell has 56 Å², with an electrode strained by up to 6%. It has doubts on a distorted electrode.", "HSE06's edges on r²SCAN+rVV10's line-up": 2.94}, {"member": "GaN", "note": "Its cell has 35 Å², with an electrode strained by up to 3%. It has doubts on carriers that may spill into the film in r²SCAN+rVV10.", "HSE06's edges on r²SCAN+rVV10's line-up": 1.32}, {"member": "Ga₀.₆₇Sc₀.₃₃N", "note": "Its cell has 85 Å², with an electrode strained by up to 1%.", "HSE06's edges on r²SCAN+rVV10's line-up": 2.1}, {"member": "ZnO", "note": "Its cell has 36 Å², with an electrode strained by up to 2%. It has doubts on the k-mesh. ", "HSE06's edges on r²SCAN+rVV10's line-up": 0.43}, {"member": "Zn₀.₆₇Mg₀.₃₃O", "note": "Its cell has 82 Å², with an electrode strained by up to 3%. The film is reconstructed at the face that the polarisation points towards, which can move a barrier by several tenths of an eV. It has doubts on the k-mesh. ", "HSE06's edges on r²SCAN+rVV10's line-up": 0.1}]}, {"quantity": "the electron barrier at the top electrode, with the polarisation pointing towards it, in eV", "methods_and_checks": ["Each is a shorted, periodic stack at 0 K, relaxed in r²SCAN+rVV10 in VASP from one domain, with interfaces that the learned potential PET-MAD proposed. The other methods are single points on that structure. The electrodes are strained onto the film, by amounts and in cells that can differ between members. An alloy is one ordered arrangement. A stack with an electrode of pure Fe, Co or Ni has collinear spin, and any other has no spin, even if it's magnetic. A barrier is the distance from the Fermi level to the film's band edge, extrapolated to its outermost cations along the straight line of the electrostatic potential at its middle's atoms, whose slope is the field. In a polar (001) fluorite that line is fitted with a tail from each face, which falls to 31% a plane, so its field is the one that the middle would have without the faces' distortions. These ideal interfaces miss our marks against measured ones, which are rough, oxidised and full of defects. Our 52 barriers with HSE06's edges are a mean of 0.6 eV (28%) off, counting three that we couldn't calculate as wholly wrong, and their changes between electrodes 0.47 eV (94%), with 71% of signs right. In GaN the Fermi level always came out too near the valence band, by up to 1.2 eV. In our own tests, HSE06 in the whole stack differed from its edges alone by a mean of 0.15 eV, and by up to 0.7 (25%). An electrode twice as thick moved two stacks' barriers by up to 0.07 eV (3%), and Quantum ESPRESSO matched VASP's PBEsol barriers to a mean of 0.01 eV (under 1%). Faces of nearly the same energy can have very different barriers, and the search can miss a lower one. Between HfO₂, Hf₀.₅Zr₀.₅O₂ and ZrO₂ on one electrode, beyond the usual shift between those films, 30% of the barriers differed by over 0.25 eV (14% of their mean), and the worst by 2.5 eV, which can reverse the change on switching. So such a difference may come from the face that was found, and not from the film or electrode."], "members": [{"member": "AlN", "note": "Its cell has 33 Å², with an electrode strained by up to 6%. It has doubts on a distorted electrode.", "r²SCAN+rVV10": 2.86, "PBEsol": 2.34, "LDA": 2.42, "RPBE": 2.46}, {"member": "Al₀.₆₇Sc₀.₃₃N", "note": "Its cell has 83 Å², with an electrode strained by up to 3%.", "r²SCAN+rVV10": 1.35, "PBEsol": 1.03, "LDA": 0.96, "RPBE": 1.16}, {"member": "Al₀.₇₅Sc₀.₂₅N", "note": "Its cell has 36 Å², with an electrode strained by up to 2%. It has doubts on the k-mesh.", "r²SCAN+rVV10": 2.1, "PBEsol": 1.72, "LDA": 1.64, "RPBE": 1.87}, {"member": "Al₀.₇₅Y₀.₂₅N", "note": "Its cell has 37 Å², with an electrode strained by up to 2%.", "r²SCAN+rVV10": 1.2, "PBEsol": 0.85, "LDA": 0.89, "RPBE": 0.95}, {"member": "Al₀.₈₆B₀.₁₄N", "note": "Its cell has 56 Å², with an electrode strained by up to 6%. It has doubts on a distorted electrode.", "r²SCAN+rVV10": 2.82, "PBEsol": 2.37, "LDA": 2.43, "RPBE": 2.47}, {"member": "GaN", "note": "Its cell has 35 Å², with an electrode strained by up to 3%. It has doubts on carriers that may spill into the film in r²SCAN+rVV10.", "r²SCAN+rVV10": 0.95, "PBEsol": 0.64, "LDA": 0.68, "RPBE": 0.72}, {"member": "Ga₀.₆₇Sc₀.₃₃N", "note": "Its cell has 85 Å², with an electrode strained by up to 1%.", "r²SCAN+rVV10": 1.77, "PBEsol": 1.43, "LDA": 1.45, "RPBE": 1.56}, {"member": "ZnO", "note": "Its cell has 36 Å², with an electrode strained by up to 2%. It has doubts on the k-mesh. ", "r²SCAN+rVV10": -0.02, "PBEsol": -0.25, "LDA": -0.24, "RPBE": -0.14}, {"member": "Zn₀.₆₇Mg₀.₃₃O", "note": "Its cell has 82 Å², with an electrode strained by up to 3%. The film is reconstructed at the face that the polarisation points towards, which can move a barrier by several tenths of an eV. It has doubts on the k-mesh. ", "r²SCAN+rVV10": -0.3, "PBEsol": -0.38, "LDA": -0.37, "RPBE": -0.32}], "agreement": {"margin": 0.05, "all methods": {"on_each_member's_sign": {"agree": 8, "disagree": 0, "too_close_to_tell": 1}, "on_each_pair's_order": {"agree": 35, "disagree": 0, "too_close_to_tell": 1}}, "PBEsol against r²SCAN+rVV10": {"on_each_member's_sign": {"agree": 8, "disagree": 0, "too_close_to_tell": 1}, "on_each_pair's_order": {"agree": 35, "disagree": 0, "too_close_to_tell": 1}, "mean_difference": -0.331, "mean_absolute_difference_as_percent_of_the_mean_size": 22.3, "mean_absolute_difference_in_changes_between_members_as_percent_of_their_mean_size": 10.8}, "LDA against r²SCAN+rVV10": {"on_each_member's_sign": {"agree": 8, "disagree": 0, "too_close_to_tell": 1}, "on_each_pair's_order": {"agree": 35, "disagree": 0, "too_close_to_tell": 1}, "mean_difference": -0.319, "mean_absolute_difference_as_percent_of_the_mean_size": 21.5, "mean_absolute_difference_in_changes_between_members_as_percent_of_their_mean_size": 10.6}, "RPBE against r²SCAN+rVV10": {"on_each_member's_sign": {"agree": 8, "disagree": 0, "too_close_to_tell": 1}, "on_each_pair's_order": {"agree": 35, "disagree": 0, "too_close_to_tell": 1}, "mean_difference": -0.222, "mean_absolute_difference_as_percent_of_the_mean_size": 15.0, "mean_absolute_difference_in_changes_between_members_as_percent_of_their_mean_size": 9.8}}}, {"quantity": "the electron barrier at the top electrode, with the polarisation pointing away from it, with HSE06's band edges, in eV", "methods_and_checks": ["Each is a shorted, periodic stack at 0 K, relaxed in r²SCAN+rVV10 in VASP from one domain, with interfaces that the learned potential PET-MAD proposed. The other methods are single points on that structure. The electrodes are strained onto the film, by amounts and in cells that can differ between members. An alloy is one ordered arrangement. A stack with an electrode of pure Fe, Co or Ni has collinear spin, and any other has no spin, even if it's magnetic. A barrier is the distance from the Fermi level to the film's band edge, extrapolated to its outermost cations along the straight line of the electrostatic potential at its middle's atoms, whose slope is the field. In a polar (001) fluorite that line is fitted with a tail from each face, which falls to 31% a plane, so its field is the one that the middle would have without the faces' distortions. The values with HSE06's edges are r²SCAN+rVV10's, moved by HSE06's shift of the edge in the film's bulk, so for one bulk their changes are r²SCAN+rVV10's own. These ideal interfaces miss our marks against measured ones, which are rough, oxidised and full of defects. Our 52 barriers with HSE06's edges are a mean of 0.6 eV (28%) off, counting three that we couldn't calculate as wholly wrong, and their changes between electrodes 0.47 eV (94%), with 71% of signs right. In GaN the Fermi level always came out too near the valence band, by up to 1.2 eV. In our own tests, HSE06 in the whole stack differed from its edges alone by a mean of 0.15 eV, and by up to 0.7 (25%). An electrode twice as thick moved two stacks' barriers by up to 0.07 eV (3%), and Quantum ESPRESSO matched VASP's PBEsol barriers to a mean of 0.01 eV (under 1%). Faces of nearly the same energy can have very different barriers, and the search can miss a lower one. Between HfO₂, Hf₀.₅Zr₀.₅O₂ and ZrO₂ on one electrode, beyond the usual shift between those films, 30% of the barriers differed by over 0.25 eV (14% of their mean), and the worst by 2.5 eV, which can reverse the change on switching. So such a difference may come from the face that was found, and not from the film or electrode."], "members": [{"member": "AlN", "note": "Its cell has 33 Å², with an electrode strained by up to 6%. It has doubts on a distorted electrode.", "HSE06's edges on r²SCAN+rVV10's line-up": 1.94}, {"member": "Al₀.₆₇Sc₀.₃₃N", "note": "Its cell has 83 Å², with an electrode strained by up to 3%.", "HSE06's edges on r²SCAN+rVV10's line-up": 1.56}, {"member": "Al₀.₇₅Sc₀.₂₅N", "note": "Its cell has 36 Å², with an electrode strained by up to 2%. It has doubts on the k-mesh.", "HSE06's edges on r²SCAN+rVV10's line-up": 2.51}, {"member": "Al₀.₇₅Y₀.₂₅N", "note": "Its cell has 37 Å², with an electrode strained by up to 2%.", "HSE06's edges on r²SCAN+rVV10's line-up": 1.65}, {"member": "Al₀.₈₆B₀.₁₄N", "note": "Its cell has 56 Å², with an electrode strained by up to 6%. It has doubts on a distorted electrode.", "HSE06's edges on r²SCAN+rVV10's line-up": 2.23}, {"member": "GaN", "note": "Its cell has 35 Å², with an electrode strained by up to 3%. It has doubts on carriers that may spill into the film in r²SCAN+rVV10.", "HSE06's edges on r²SCAN+rVV10's line-up": 0.17}, {"member": "Ga₀.₆₇Sc₀.₃₃N", "note": "Its cell has 85 Å², with an electrode strained by up to 1%.", "HSE06's edges on r²SCAN+rVV10's line-up": 2.14}, {"member": "ZnO", "note": "Its cell has 36 Å², with an electrode strained by up to 2%. It has doubts on the k-mesh. ", "HSE06's edges on r²SCAN+rVV10's line-up": -0.3}, {"member": "Zn₀.₆₇Mg₀.₃₃O", "note": "Its cell has 82 Å², with an electrode strained by up to 3%. The film is reconstructed at the face that the polarisation points towards, which can move a barrier by several tenths of an eV. It has doubts on the k-mesh. ", "HSE06's edges on r²SCAN+rVV10's line-up": 0.09}]}, {"quantity": "the electron barrier at the top electrode, with the polarisation pointing away from it, in eV", "methods_and_checks": ["Each is a shorted, periodic stack at 0 K, relaxed in r²SCAN+rVV10 in VASP from one domain, with interfaces that the learned potential PET-MAD proposed. The other methods are single points on that structure. The electrodes are strained onto the film, by amounts and in cells that can differ between members. An alloy is one ordered arrangement. A stack with an electrode of pure Fe, Co or Ni has collinear spin, and any other has no spin, even if it's magnetic. A barrier is the distance from the Fermi level to the film's band edge, extrapolated to its outermost cations along the straight line of the electrostatic potential at its middle's atoms, whose slope is the field. In a polar (001) fluorite that line is fitted with a tail from each face, which falls to 31% a plane, so its field is the one that the middle would have without the faces' distortions. These ideal interfaces miss our marks against measured ones, which are rough, oxidised and full of defects. Our 52 barriers with HSE06's edges are a mean of 0.6 eV (28%) off, counting three that we couldn't calculate as wholly wrong, and their changes between electrodes 0.47 eV (94%), with 71% of signs right. In GaN the Fermi level always came out too near the valence band, by up to 1.2 eV. In our own tests, HSE06 in the whole stack differed from its edges alone by a mean of 0.15 eV, and by up to 0.7 (25%). An electrode twice as thick moved two stacks' barriers by up to 0.07 eV (3%), and Quantum ESPRESSO matched VASP's PBEsol barriers to a mean of 0.01 eV (under 1%). Faces of nearly the same energy can have very different barriers, and the search can miss a lower one. Between HfO₂, Hf₀.₅Zr₀.₅O₂ and ZrO₂ on one electrode, beyond the usual shift between those films, 30% of the barriers differed by over 0.25 eV (14% of their mean), and the worst by 2.5 eV, which can reverse the change on switching. So such a difference may come from the face that was found, and not from the film or electrode."]}, {"quantity": "the upward polarisation in the film's middle, as a share of the bulk's at the same strain, after relaxing from the upward state", "methods_and_checks": ["Each is a shorted, periodic stack at 0 K, relaxed in r²SCAN+rVV10 in VASP from one domain, with interfaces that the learned potential PET-MAD proposed. The other methods are single points on that structure. The electrodes are strained onto the film, by amounts and in cells that can differ between members. An alloy is one ordered arrangement. A stack with an electrode of pure Fe, Co or Ni has collinear spin, and any other has no spin, even if it's magnetic. The barriers' changes on switching also miss our mark. Eight are a mean of 0.7 eV (130%) from measured ones, which is worse than guessing no change. SrRuO₃'s screening length on BaTiO₃ is 2.1 and 3.4 times two measured ones. An electrode twice as thick moved two stacks' changes by 0.05 eV (14 and 10%). Faces of nearly the same energy can have very different barriers, and the search can miss a lower one. Between HfO₂, Hf₀.₅Zr₀.₅O₂ and ZrO₂ on one electrode, beyond the usual shift between those films, 30% of the barriers differed by over 0.25 eV (14% of their mean), and the worst by 2.5 eV, which can reverse the change on switching. So such a difference may come from the face that was found, and not from the film or electrode."], "members": [{"member": "AlN", "note": "Its cell has 33 Å², with an electrode strained by up to 6%. It has doubts on a distorted electrode.", "r²SCAN+rVV10": 1.02}, {"member": "Al₀.₆₇Sc₀.₃₃N", "note": "Its cell has 83 Å², with an electrode strained by up to 3%.", "r²SCAN+rVV10": 1.0}, {"member": "Al₀.₇₅Sc₀.₂₅N", "note": "Its cell has 36 Å², with an electrode strained by up to 2%. It has doubts on the k-mesh.", "r²SCAN+rVV10": 0.99}, {"member": "Al₀.₇₅Y₀.₂₅N", "note": "Its cell has 37 Å², with an electrode strained by up to 2%.", "r²SCAN+rVV10": 0.98}, {"member": "Al₀.₈₆B₀.₁₄N", "note": "Its cell has 56 Å², with an electrode strained by up to 6%. It has doubts on a distorted electrode.", "r²SCAN+rVV10": 1.02}, {"member": "GaN", "note": "Its cell has 35 Å², with an electrode strained by up to 3%. It has doubts on carriers that may spill into the film in r²SCAN+rVV10.", "r²SCAN+rVV10": 1.02}, {"member": "Ga₀.₆₇Sc₀.₃₃N", "note": "Its cell has 85 Å², with an electrode strained by up to 1%.", "r²SCAN+rVV10": 1.0}, {"member": "ZnO", "note": "Its cell has 36 Å², with an electrode strained by up to 2%. It has doubts on the k-mesh. ", "r²SCAN+rVV10": 1.02}, {"member": "Zn₀.₆₇Mg₀.₃₃O", "note": "Its cell has 82 Å², with an electrode strained by up to 3%. The film is reconstructed at the face that the polarisation points towards, which can move a barrier by several tenths of an eV. It has doubts on the k-mesh. ", "r²SCAN+rVV10": 1.0}]}, {"quantity": "the top electrode's electron barrier with the polarisation pointing away from it, less that with it pointing towards it, in eV", "methods_and_checks": ["Each is a shorted, periodic stack at 0 K, relaxed in r²SCAN+rVV10 in VASP from one domain, with interfaces that the learned potential PET-MAD proposed. The other methods are single points on that structure. The electrodes are strained onto the film, by amounts and in cells that can differ between members. An alloy is one ordered arrangement. A stack with an electrode of pure Fe, Co or Ni has collinear spin, and any other has no spin, even if it's magnetic. A barrier is the distance from the Fermi level to the film's band edge, extrapolated to its outermost cations along the straight line of the electrostatic potential at its middle's atoms, whose slope is the field. In a polar (001) fluorite that line is fitted with a tail from each face, which falls to 31% a plane, so its field is the one that the middle would have without the faces' distortions. A cubic electrode on a perovskite starts from one registry in both polarities, and otherwise each polarity has its own lowest interfaces. A change in their bonding can outweigh the imperfect screening, and reverse the sign. The barriers' changes on switching also miss our mark. Eight are a mean of 0.7 eV (130%) from measured ones, which is worse than guessing no change. SrRuO₃'s screening length on BaTiO₃ is 2.1 and 3.4 times two measured ones. An electrode twice as thick moved two stacks' changes by 0.05 eV (14 and 10%). Faces of nearly the same energy can have very different barriers, and the search can miss a lower one. Between HfO₂, Hf₀.₅Zr₀.₅O₂ and ZrO₂ on one electrode, beyond the usual shift between those films, 30% of the barriers differed by over 0.25 eV (14% of their mean), and the worst by 2.5 eV, which can reverse the change on switching. So such a difference may come from the face that was found, and not from the film or electrode."], "members": [{"member": "AlN", "note": "Its cell has 33 Å², with an electrode strained by up to 6%. It has doubts on a distorted electrode.", "r²SCAN+rVV10": -1.02, "PBEsol": -0.9, "LDA": -0.88, "RPBE": -0.94}, {"member": "Al₀.₆₇Sc₀.₃₃N", "note": "Its cell has 83 Å², with an electrode strained by up to 3%.", "r²SCAN+rVV10": -0.13, "PBEsol": -0.09, "LDA": -0.07, "RPBE": -0.1}, {"member": "Al₀.₇₅Sc₀.₂₅N", "note": "Its cell has 36 Å², with an electrode strained by up to 2%. It has doubts on the k-mesh.", "r²SCAN+rVV10": 0.08, "PBEsol": 0.1, "LDA": 0.12, "RPBE": 0.08}, {"member": "Al₀.₇₅Y₀.₂₅N", "note": "Its cell has 37 Å², with an electrode strained by up to 2%.", "r²SCAN+rVV10": 0.36, "PBEsol": 0.32, "LDA": 0.32, "RPBE": 0.32}, {"member": "Al₀.₈₆B₀.₁₄N", "note": "Its cell has 56 Å², with an electrode strained by up to 6%. It has doubts on a distorted electrode.", "r²SCAN+rVV10": -0.71, "PBEsol": -0.61, "LDA": -0.59, "RPBE": -0.64}, {"member": "GaN", "note": "Its cell has 35 Å², with an electrode strained by up to 3%. It has doubts on carriers that may spill into the film in r²SCAN+rVV10.", "r²SCAN+rVV10": -1.15, "PBEsol": -0.98, "LDA": -0.98, "RPBE": -1.02}, {"member": "Ga₀.₆₇Sc₀.₃₃N", "note": "Its cell has 85 Å², with an electrode strained by up to 1%.", "r²SCAN+rVV10": 0.04, "PBEsol": 0.08, "LDA": 0.08, "RPBE": 0.08}, {"member": "ZnO", "note": "Its cell has 36 Å², with an electrode strained by up to 2%. It has doubts on the k-mesh. ", "r²SCAN+rVV10": -0.73, "PBEsol": -0.49, "LDA": -0.49, "RPBE": -0.58}, {"member": "Zn₀.₆₇Mg₀.₃₃O", "note": "Its cell has 82 Å², with an electrode strained by up to 3%. The film is reconstructed at the face that the polarisation points towards, which can move a barrier by several tenths of an eV. It has doubts on the k-mesh. ", "r²SCAN+rVV10": 0.0, "PBEsol": 0.03, "LDA": 0.02, "RPBE": 0.03}], "agreement": {"margin": 0.05, "all methods": {"on_each_member's_sign": {"agree": 7, "disagree": 0, "too_close_to_tell": 2}, "on_each_pair's_order": {"agree": 32, "disagree": 0, "too_close_to_tell": 4}}, "PBEsol against r²SCAN+rVV10": {"on_each_member's_sign": {"agree": 7, "disagree": 0, "too_close_to_tell": 2}, "on_each_pair's_order": {"agree": 33, "disagree": 0, "too_close_to_tell": 3}, "mean_difference": 0.08, "mean_absolute_difference_as_percent_of_the_mean_size": 19.0, "mean_absolute_difference_in_changes_between_members_as_percent_of_their_mean_size": 15.6}, "LDA against r²SCAN+rVV10": {"on_each_member's_sign": {"agree": 7, "disagree": 0, "too_close_to_tell": 2}, "on_each_pair's_order": {"agree": 33, "disagree": 0, "too_close_to_tell": 3}, "mean_difference": 0.0878, "mean_absolute_difference_as_percent_of_the_mean_size": 20.6, "mean_absolute_difference_in_changes_between_members_as_percent_of_their_mean_size": 16.0}, "RPBE against r²SCAN+rVV10": {"on_each_member's_sign": {"agree": 7, "disagree": 0, "too_close_to_tell": 2}, "on_each_pair's_order": {"agree": 32, "disagree": 0, "too_close_to_tell": 4}, "mean_difference": 0.0544, "mean_absolute_difference_as_percent_of_the_mean_size": 13.5, "mean_absolute_difference_in_changes_between_members_as_percent_of_their_mean_size": 11.1}}}, {"quantity": "the top electrode's effective screening length, in Å", "methods_and_checks": ["Each is a shorted, periodic stack at 0 K, relaxed in r²SCAN+rVV10 in VASP from one domain, with interfaces that the learned potential PET-MAD proposed. The other methods are single points on that structure. The electrodes are strained onto the film, by amounts and in cells that can differ between members. An alloy is one ordered arrangement. A stack with an electrode of pure Fe, Co or Ni has collinear spin, and any other has no spin, even if it's magnetic. A barrier is the distance from the Fermi level to the film's band edge, extrapolated to its outermost cations along the straight line of the electrostatic potential at its middle's atoms, whose slope is the field. In a polar (001) fluorite that line is fitted with a tail from each face, which falls to 31% a plane, so its field is the one that the middle would have without the faces' distortions. The effective screening length is ε₀ times the barrier's change on switching, over the displacement field's. A cubic electrode on a perovskite starts from one registry in both polarities, and otherwise each polarity has its own lowest interfaces. A change in their bonding can outweigh the imperfect screening, and reverse the sign. The barriers' changes on switching also miss our mark. Eight are a mean of 0.7 eV (130%) from measured ones, which is worse than guessing no change. SrRuO₃'s screening length on BaTiO₃ is 2.1 and 3.4 times two measured ones. An electrode twice as thick moved two stacks' changes by 0.05 eV (14 and 10%). Faces of nearly the same energy can have very different barriers, and the search can miss a lower one. Between HfO₂, Hf₀.₅Zr₀.₅O₂ and ZrO₂ on one electrode, beyond the usual shift between those films, 30% of the barriers differed by over 0.25 eV (14% of their mean), and the worst by 2.5 eV, which can reverse the change on switching. So such a difference may come from the face that was found, and not from the film or electrode."], "members": [{"member": "AlN", "note": "Its cell has 33 Å², with an electrode strained by up to 6%. It has doubts on a distorted electrode.", "r²SCAN+rVV10": -0.032}, {"member": "Al₀.₆₇Sc₀.₃₃N", "note": "Its cell has 83 Å², with an electrode strained by up to 3%.", "r²SCAN+rVV10": -0.005}, {"member": "Al₀.₇₅Sc₀.₂₅N", "note": "Its cell has 36 Å², with an electrode strained by up to 2%. It has doubts on the k-mesh.", "r²SCAN+rVV10": 0.003}, {"member": "Al₀.₇₅Y₀.₂₅N", "note": "Its cell has 37 Å², with an electrode strained by up to 2%.", "r²SCAN+rVV10": 0.014}, {"member": "Al₀.₈₆B₀.₁₄N", "note": "Its cell has 56 Å², with an electrode strained by up to 6%. It has doubts on a distorted electrode.", "r²SCAN+rVV10": -0.022}, {"member": "GaN", "note": "Its cell has 35 Å², with an electrode strained by up to 3%. It has doubts on carriers that may spill into the film in r²SCAN+rVV10.", "r²SCAN+rVV10": -0.037}, {"member": "Ga₀.₆₇Sc₀.₃₃N", "note": "Its cell has 85 Å², with an electrode strained by up to 1%.", "r²SCAN+rVV10": 0.002}, {"member": "ZnO", "note": "Its cell has 36 Å², with an electrode strained by up to 2%. It has doubts on the k-mesh. ", "r²SCAN+rVV10": -0.036}, {"member": "Zn₀.₆₇Mg₀.₃₃O", "note": "Its cell has 82 Å², with an electrode strained by up to 3%. The film is reconstructed at the face that the polarisation points towards, which can move a barrier by several tenths of an eV. It has doubts on the k-mesh. ", "r²SCAN+rVV10": 0.0}]}, {"quantity": "the field along the polarisation, in MV/cm", "methods_and_checks": ["Each is a shorted, periodic stack at 0 K, relaxed in r²SCAN+rVV10 in VASP from one domain, with interfaces that the learned potential PET-MAD proposed. The other methods are single points on that structure. The electrodes are strained onto the film, by amounts and in cells that can differ between members. An alloy is one ordered arrangement. A stack with an electrode of pure Fe, Co or Ni has collinear spin, and any other has no spin, even if it's magnetic. A barrier is the distance from the Fermi level to the film's band edge, extrapolated to its outermost cations along the straight line of the electrostatic potential at its middle's atoms, whose slope is the field. In a polar (001) fluorite that line is fitted with a tail from each face, which falls to 31% a plane, so its field is the one that the middle would have without the faces' distortions. A cubic electrode on a perovskite starts from one registry in both polarities, and otherwise each polarity has its own lowest interfaces. A change in their bonding can outweigh the imperfect screening, and reverse the sign. The barriers' changes on switching also miss our mark. Eight are a mean of 0.7 eV (130%) from measured ones, which is worse than guessing no change. SrRuO₃'s screening length on BaTiO₃ is 2.1 and 3.4 times two measured ones. An electrode twice as thick moved two stacks' changes by 0.05 eV (14 and 10%). Faces of nearly the same energy can have very different barriers, and the search can miss a lower one. Between HfO₂, Hf₀.₅Zr₀.₅O₂ and ZrO₂ on one electrode, beyond the usual shift between those films, 30% of the barriers differed by over 0.25 eV (14% of their mean), and the worst by 2.5 eV, which can reverse the change on switching. So such a difference may come from the face that was found, and not from the film or electrode."], "members": [{"member": "AlN", "note": "Its cell has 33 Å², with an electrode strained by up to 6%. It has doubts on a distorted electrode.", "r²SCAN+rVV10": 5.85, "PBEsol": 5.16, "LDA": 5.03, "RPBE": 5.38}, {"member": "Al₀.₆₇Sc₀.₃₃N", "note": "Its cell has 83 Å², with an electrode strained by up to 3%.", "r²SCAN+rVV10": 0.75, "PBEsol": 0.5, "LDA": 0.43, "RPBE": 0.58}, {"member": "Al₀.₇₅Sc₀.₂₅N", "note": "Its cell has 36 Å², with an electrode strained by up to 2%. It has doubts on the k-mesh.", "r²SCAN+rVV10": -0.43, "PBEsol": -0.57, "LDA": -0.67, "RPBE": -0.48}, {"member": "Al₀.₇₅Y₀.₂₅N", "note": "Its cell has 37 Å², with an electrode strained by up to 2%.", "r²SCAN+rVV10": -2.01, "PBEsol": -1.78, "LDA": -1.8, "RPBE": -1.8}, {"member": "Al₀.₈₆B₀.₁₄N", "note": "Its cell has 56 Å², with an electrode strained by up to 6%. It has doubts on a distorted electrode.", "r²SCAN+rVV10": 4.18, "PBEsol": 3.6, "LDA": 3.48, "RPBE": 3.77}, {"member": "GaN", "note": "Its cell has 35 Å², with an electrode strained by up to 3%. It has doubts on carriers that may spill into the film in r²SCAN+rVV10.", "r²SCAN+rVV10": 6.35, "PBEsol": 5.38, "LDA": 5.38, "RPBE": 5.6}, {"member": "Ga₀.₆₇Sc₀.₃₃N", "note": "Its cell has 85 Å², with an electrode strained by up to 1%.", "r²SCAN+rVV10": -0.22, "PBEsol": -0.44, "LDA": -0.44, "RPBE": -0.42}, {"member": "ZnO", "note": "Its cell has 36 Å², with an electrode strained by up to 2%. It has doubts on the k-mesh. ", "r²SCAN+rVV10": 3.98, "PBEsol": 2.68, "LDA": 2.69, "RPBE": 3.17}, {"member": "Zn₀.₆₇Mg₀.₃₃O", "note": "Its cell has 82 Å², with an electrode strained by up to 3%. The film is reconstructed at the face that the polarisation points towards, which can move a barrier by several tenths of an eV. It has doubts on the k-mesh. ", "r²SCAN+rVV10": 0.01, "PBEsol": -0.14, "LDA": -0.14, "RPBE": -0.16}], "agreement": {"margin": 0.3, "all methods": {"on_each_member's_sign": {"agree": 7, "disagree": 0, "too_close_to_tell": 2}, "on_each_pair's_order": {"agree": 32, "disagree": 0, "too_close_to_tell": 4}}, "PBEsol against r²SCAN+rVV10": {"on_each_member's_sign": {"agree": 7, "disagree": 0, "too_close_to_tell": 2}, "on_each_pair's_order": {"agree": 32, "disagree": 0, "too_close_to_tell": 4}, "mean_difference": -0.452, "mean_absolute_difference_as_percent_of_the_mean_size": 19.0, "mean_absolute_difference_in_changes_between_members_as_percent_of_their_mean_size": 15.4}, "LDA against r²SCAN+rVV10": {"on_each_member's_sign": {"agree": 7, "disagree": 0, "too_close_to_tell": 2}, "on_each_pair's_order": {"agree": 33, "disagree": 0, "too_close_to_tell": 3}, "mean_difference": -0.5, "mean_absolute_difference_as_percent_of_the_mean_size": 20.7, "mean_absolute_difference_in_changes_between_members_as_percent_of_their_mean_size": 15.6}, "RPBE against r²SCAN+rVV10": {"on_each_member's_sign": {"agree": 7, "disagree": 0, "too_close_to_tell": 2}, "on_each_pair's_order": {"agree": 32, "disagree": 0, "too_close_to_tell": 4}, "mean_difference": -0.313, "mean_absolute_difference_as_percent_of_the_mean_size": 13.6, "mean_absolute_difference_in_changes_between_members_as_percent_of_their_mean_size": 10.8}}}]}